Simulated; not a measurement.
{"formula": "HfIr4Al3", "space_group": "P4/mmm", "property": "relaxed structure and formation energy", "method": {"name": "r²SCAN", "program": "our DFT code", "known_error": "On alloys and other crystals with few anions or none in our tests, it missed measured formation enthalpies by 0.05 eV per atom and volumes by 1.5% on average. Its competing phases and elements may have used any of our builds. Put on one zero, their energies agreed within 0.13 meV per atom in nine of ten, but about one magnetic run in fifty ended in another state."}, "notes": ["A learned potential took the relaxation's first steps, and DFT finished it. No distortion of lower symmetry was looked for, except any that an order of spins or orbitals brings, so the crystal may be unstable against one.", "The values with spin–orbit coupling rest on a further run, with no atom moved. All the others leave it out. In our tests on six compounds, our DFT code and VASP differed by 0.01 eV per atom on average in the coupling's effect on the formation energy.", "The hull is built from a list of measured and predicted phases of these elements, in the same method. Most of those were relaxed by a learned potential and then loosely by DFT, which in a few left the potential's cell as it was.", "In our tests the cohesive energies of 22 transition metals missed by 0.4 eV per atom on average, and a compound carries its elements' errors in proportion.", "The states at the Fermi level are averaged over about 0.1 eV.", "A label such as Al1 counts that element's sites, in the structure's order.", "The formation energy is relative to hcp Hf, fcc Ir and fcc Al.", "Our list of phases has no other structure of this formula, so none was compared."], "values": {"formation_energy_eV_per_atom": -1.029, "energy_above_hull_meV_per_atom": 27, "cohesive_energy_eV_per_atom": 6.73, "band_gap_eV": 0.0, "states_at_fermi_level_per_eV_per_atom": 0.26, "unenhanced_sommerfeld_coefficient_mJ_per_K2_per_mol_of_atoms": 0.6, "density_g_per_cm3": 14.71, "volume_Å3_per_atom": 14.51, "magnetic_order": "none", "formation_energy_with_spin_orbit_eV_per_atom": -1.009, "band_gap_with_spin_orbit_eV": 0.0, "states_at_fermi_level_with_spin_orbit_per_eV_per_atom": 0.27, "dimensions_of_bonding": 3, "is_polar": false, "nearest_neighbours_Å": {"Ir–Al": 2.61, "Hf–Ir": 2.74}, "neighbours": {"Hf": "8 Ir at 2.74 Å and 4 Al at 2.95 Å", "Ir": "6 Al (4 at 2.61 and 2 at 2.74 Å), 2 Hf at 2.74 Å and 5 Ir (4 at 2.95 and 1 at 3.12 Å)", "Al1": "8 Ir at 2.61 Å and 4 Al at 2.95 Å", "Al2": "8 Ir at 2.74 Å and 4 Hf at 2.95 Å", "Al3": "8 Ir at 2.61 Å and 4 Al at 2.95 Å"}, "lowest_mixture_of_other_formulas": [{"formula": "HfIr5Al4", "space_group": "P4/mmm", "share_of_atoms": 0.833, "formation_energy_eV_per_atom": -1.054, "structure_is_from": "Alexandria"}, {"formula": "Ir2HfAl", "space_group": "I4/mmm", "share_of_atoms": 0.167, "formation_energy_eV_per_atom": -1.067, "structure_is_from": "OQMD"}], "energy_above_that_mixture_meV_per_atom": 27}, "structure": {"cell": {"a": 4.174, "c": 6.664}, "sites": [["Hf", "1a", 0, 0, 0], ["Ir", "4i", 0, 0.5, 0.2659], ["Al", "1b", 0, 0, 0.5], ["Al", "1c", 0.5, 0.5, 0], ["Al", "1d", 0.5, 0.5, 0.5]], "relaxed_in": "r²SCAN", "before_relaxation": {"source": "a calculated one from the Alexandria database", "space_group": "P4/mmm", "cell": {"a": 4.205, "c": 6.688}, "sites": [["Hf", "1a", 0, 0, 0], ["Ir", "4i", 0, 0.5, 0.2647], ["Al", "1b", 0, 0, 0.5], ["Al", "1c", 0.5, 0.5, 0], ["Al", "1d", 0.5, 0.5, 0.5]]}}, "notes_on_the_results": {"notes": ["The relaxed crystal is itself among the listed phases, one from Alexandria.", "No lower state came from starting with parallel spins."]}, "run_times": {"relaxation_and_ground_state": ["The learned potential PET-MAD, first guess at the structure, which DFT may not use (8 atoms): 12 s on 4 vCPUs (Intel Xeon).", "Our DFT code, r²SCAN single point, 5 runs (8 atoms): from 7 s (294 k-points, light settings) to 14 s (720 k-points) on 4 vCPUs (Intel Xeon), summing to 50 s.", "Our DFT code, r²SCAN relaxation (8 atoms, 288 k-points, 5 steps): 13 s on 4 vCPUs (Intel Xeon).", "Our DFT code, r²SCAN relaxation (8 atoms, 720 k-points, 4 steps): 13 s on 16 vCPUs (AMD EPYC).", "Our DFT code, r²SCAN single point with band energies (8 atoms, 384 k-points, bands at 186 k-points): 14 s on 4 vCPUs (Intel Xeon).", "Our DFT code, r²SCAN single point with density of states (8 atoms, 245 k-points, 1,960-point k-mesh for the density of states): 12 s on 4 vCPUs (Intel Xeon).", "Our DFT code, r²SCAN+SOC single point with density of states (8 atoms, 245 k-points, 1,960-point k-mesh for the density of states): 22 s on 16 vCPUs (Intel Xeon).", "Together these used 16 vCPU-minutes."]}}